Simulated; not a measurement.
{"material": "amorphous Mg₀.₆Hf₀.₄O₁.₄ on Si₃Ge", "family": "amorphous insulators on silicon, germanium and other cubic channels", "design": {"channel": "Si3Ge", "host": "Mg", "guest": "Hf", "share": 0.4, "nitrogen": 0}, "what": "one periodic stack of amorphous Mg₀.₆Hf₀.₄O₁.₄ and Si₃Ge(001), with two interfaces", "formula": "Hf22Mg33Ge24O93Si64", "method": "A stack is periodic, with two abrupt interfaces on Si₃Ge(001), and has no native oxide, interlayer, hydrogen or fixed charge. The insulator has just enough extra anions to take the electrons of the faces' cut bonds. The channel is an unstrained, ordered cell of eight atoms, and not a random alloy. The insulator was melted and quenched between the faces by the learned potential PET-MAD, with every mass set to 25 u, under restraints that keep the channel whole, its back bonds free of anions, the anions apart and the film unpolarised. Then r²SCAN relaxed it for up to about eight steps at one k-point, with the channel's inner planes held, and lined up the two sides by the potentials at their atoms. The insulator's edges are medians over 6 cells of the glass alone, which PET-MAD quenched and r²SCAN relaxed. They are from PBE0 with 1/ε∞ of exact exchange, in one snapshot of PET-MAD's zero-point and 300 K vibrations. The channel's edges are HSE06's at r²SCAN's lattice, with the valence edge raised as spin–orbit coupling raises r²SCAN's. The code is our DFT code, but for the channel's lattice and spin–orbit shift and the glass's ε∞, which are VASP's.", "check_against_measurements": {"summary": "This method failed its check, against internal photoemission from one group on 12 channels and photoemission from seven groups on silicon. Between channels, a change in the insulator's conduction edge over the channel's valence edge was 0.68 eV off (root mean square), where 0.5 was allowed and predicting no change gives 0.70. A change of insulator was 0.69 eV off for electrons, against 0.64, and 0.87 for holes, against 0.92. Without silica, both were about twice as far off as predicting no change. Against internal photoemission, the conduction edges of insulators other than silica lay 0.5 eV too low on silicon, on average, and 0.5 eV too high on germanium. Barriers for holes were 0.7 eV too high on average, and Al₂O₃'s and HfO₂'s on silicon 0.9 to 2.3 eV too high. Nine of the alloy channels weren't compared, SiGe among them. The channel's gap, which the barrier for electrons subtracts, is unchecked, as are the density, the permittivity and the bonds.", "properties": {}}, "caveats": ["The potential feels no long-range field, and it sets where the ions near the interface end up, and so the interface's dipole. Melting eight pairs again in r²SCAN moved their mean barriers by up to 0.7 eV, and the standard errors leave that out.", "A stack has a gap if r²SCAN gives it over 0.3 eV at its one k-point. The others are averaged in, and the mean is unsound if they are the majority.", "By our own rule, a cell is partly crystallised if its cations' strongest Bragg peak is over half a perfect crystal's. Glassy ones have 0.15 to 0.4 of it, and some lie between.", "The hybrid's gaps of these glasses can miss those of real films by about 2 eV either way. Silica's is 9.9 eV against a measured 8.9 (Afanas'ev and Stesmans, 2000)."], "against_photoemission": "This very pair wasn't compared. In the check's MgO on Si, the insulator's conduction edge over the channel's valence edge is 0.80 eV below one group's measured value, and the barrier for holes is 0.31 eV above what follows from that group's gap of the insulator. This design may miss by another amount.", "this_stack": {"electron_barrier_ev": 2.632, "hole_barrier_ev": 2.668, "r2scan_gap_at_one_k_point_ev": 0.572}, "mean_of_all_stacks": {"electron_barrier_ev": 2.168, "hole_barrier_ev": 3.132, "percent_with_a_gap": 100.0}, "partly_crystallised": false, "strongest_bragg_peak_of_the_cations": 0.358, "mean_atom_of_the_channel_faces": {"bonds_to_insulator_anions": 1.938, "bonds_to_insulator_cations": 0.25, "bonds_along_the_face": 0.0, "share_with_under_four_bonds": 0.062}, "largest_force_left_ev_angstrom": 0.098, "quench_ps": 14.7, "structure_from_learned_potential": {"lattice_angstrom": [[10.99, 0.0, 0.0], [0.0, 10.99, 0.0], [0.0, 0.0, 30.952]], "sites_fractional": [["Si", 0.9876, 0.9939, 0.4462], ["Si", 0.2749, 0.2805, 0.4508], ["Si", 0.9807, 0.4832, 0.4371], ["Si", 0.2644, 0.768, 0.4439], ["Si", 0.475, 0.9737, 0.4422], ["Si", 0.7731, 0.275, 0.4459], ["Si", 0.4703, 0.5012, 0.4504], ["Si", 0.7918, 0.774, 0.4444], ["Ge", 0.1307, 0.3692, 0.4011], ["Si", 0.3748, 0.1311, 0.4037], ["Ge", 0.1273, 0.8834, 0.4011], ["Si", 0.3768, 0.6333, 0.3998], ["Ge", 0.6204, 0.3849, 0.4065], ["Si", 0.8762, 0.1305, 0.4014], ["Ge", 0.6286, 0.8684, 0.4024], ["Si", 0.883, 0.6338, 0.3969], ["Si", 0.0, 0.2482, 0.3554], ["Ge", 0.2528, 0.0083, 0.3557], ["Si", 0.0084, 0.7556, 0.3543], ["Ge", 0.252, 0.5043, 0.3556], ["Si", 0.5026, 0.2526, 0.3581], ["Ge", 0.7496, 0.0026, 0.3563], ["Si", 0.5037, 0.7494, 0.355], ["Ge", 0.7485, 0.5019, 0.3564], ["Si", 0.1236, 0.1264, 0.3107], ["Si", 0.3764, 0.3736, 0.3107], ["Si", 0.1236, 0.6264, 0.3107], ["Si", 0.3764, 0.8736, 0.3107], ["Si", 0.6236, 0.1264, 0.3107], ["Si", 0.8764, 0.3736, 0.3107], ["Si", 0.6236, 0.6264, 0.3107], ["Si", 0.8764, 0.8736, 0.3107], ["Si", 0.9986, 0.0014, 0.2673], ["Si", 0.2514, 0.2486, 0.2673], ["Si", 0.9986, 0.5014, 0.2673], ["Si", 0.2514, 0.7486, 0.2673], ["Si", 0.4986, 0.0014, 0.2673], ["Si", 0.7514, 0.2486, 0.2673], ["Si", 0.4986, 0.5014, 0.2673], ["Si", 0.7514, 0.7486, 0.2673], ["Ge", 0.1236, 0.3736, 0.2229], ["Si", 0.3764, 0.1264, 0.2229], ["Ge", 0.1236, 0.8736, 0.2229], ["Si", 0.3764, 0.6264, 0.2229], ["Ge", 0.6236, 0.3736, 0.2229], ["Si", 0.8764, 0.1264, 0.2229], ["Ge", 0.6236, 0.8736, 0.2229], ["Si", 0.8764, 0.6264, 0.2229], ["Si", 0.9986, 0.2486, 0.1775], ["Ge", 0.2514, 0.0014, 0.1775], ["Si", 0.9986, 0.7486, 0.1775], ["Ge", 0.2514, 0.5014, 0.1775], ["Si", 0.4986, 0.2486, 0.1775], ["Ge", 0.7514, 0.0014, 0.1775], ["Si", 0.4986, 0.7486, 0.1775], ["Ge", 0.7514, 0.5014, 0.1775], ["Si", 0.1236, 0.1264, 0.1332], ["Si", 0.3764, 0.3736, 0.1332], ["Si", 0.1236, 0.6264, 0.1332], ["Si", 0.3764, 0.8736, 0.1332], ["Si", 0.6236, 0.1264, 0.1332], ["Si", 0.8764, 0.3736, 0.1332], ["Si", 0.6236, 0.6264, 0.1332], ["Si", 0.8764, 0.8736, 0.1332], ["Si", 0.9954, 0.004, 0.0923], ["Si", 0.2517, 0.2508, 0.0892], ["Si", 0.0052, 0.4999, 0.0884], ["Si", 0.2528, 0.7429, 0.0906], ["Si", 0.5025, 0.0006, 0.0895], ["Si", 0.7484, 0.2502, 0.0883], ["Si", 0.5037, 0.4969, 0.0871], ["Si", 0.7521, 0.7452, 0.0889], ["Ge", 0.1326, 0.3754, 0.041], ["Si", 0.3847, 0.134, 0.0468], ["Ge", 0.1177, 0.8713, 0.0529], ["Si", 0.3743, 0.6194, 0.0441], ["Ge", 0.6273, 0.3705, 0.0385], ["Si", 0.8724, 0.1207, 0.0464], ["Ge", 0.6159, 0.8619, 0.0445], ["Si", 0.8888, 0.6319, 0.0448], ["Si", 0.9807, 0.2608, 0.0054], ["Ge", 0.2581, 0.9884, 0.0125], ["Si", 0.9997, 0.7705, 0.0011], ["Ge", 0.2827, 0.486, 0.989], ["Si", 0.4835, 0.2574, 0.9945], ["Ge", 0.7648, 0.9696, 0.0016], ["Si", 0.4661, 0.7629, 0.9997], ["Ge", 0.7847, 0.4954, 0.9962], ["O", 0.551, 0.0321, 0.5737], ["O", 0.0783, 0.4651, 0.9122], ["O", 0.9917, 0.0865, 0.8088], ["Hf", 0.1599, 0.5658, 0.6289], ["Mg", 0.5393, 0.7963, 0.7624], ["O", 0.8837, 0.3639, 0.9876], ["Mg", 0.1201, 0.6436, 0.9093], ["Mg", 0.8632, 0.3457, 0.5255], ["O", 0.0327, 0.6292, 0.5841], ["O", 0.2809, 0.4226, 0.6404], ["Hf", 0.7977, 0.6097, 0.881], ["O", 0.0535, 0.8341, 0.8102], ["Mg", 0.4731, 0.9104, 0.6692], ["O", 0.408, 0.21, 0.6534], ["Mg", 0.6533, 0.6174, 0.5198], ["O", 0.4062, 0.3786, 0.9826], ["Hf", 0.938, 0.3533, 0.9136], ["O", 0.6301, 0.3178, 0.6274], ["Mg", 0.2738, 0.8827, 0.931], ["O", 0.0885, 0.7285, 0.9635], ["O", 0.4604, 0.6371, 0.7837], ["O", 0.7634, 0.2024, 0.8139], ["O", 0.0985, 0.9746, 0.6342], ["O", 0.026, 0.4331, 0.6423], ["O", 0.4237, 0.9618, 0.9158], ["Mg", 0.9226, 0.9073, 0.5297], ["O", 0.2507, 0.5381, 0.5668], ["O", 0.2419, 0.7081, 0.768], ["Mg", 0.6323, 0.4241, 0.7309], ["O", 0.9977, 0.2747, 0.5563], ["O", 0.1297, 0.2122, 0.6798], ["O", 0.2966, 0.5387, 0.9335], ["O", 0.1963, 0.7484, 0.6288], ["O", 0.3691, 0.0174, 0.7107], ["O", 0.6673, 0.7342, 0.7221], ["Mg", 0.8505, 0.8831, 0.9197], ["O", 0.2057, 0.2056, 0.5897], ["Hf", 0.372, 0.5921, 0.7275], ["O", 0.4274, 0.3071, 0.5715], ["O", 0.2236, 0.2607, 0.4987], ["O", 0.8885, 0.8833, 0.4606], ["O", 0.8932, 0.1848, 0.6401], ["O", 0.0382, 0.2412, 0.8737], ["O", 0.6798, 0.2625, 0.7148], ["O", 0.0191, 0.2185, 0.958], ["O", 0.3559, 0.9823, 0.6286], ["Mg", 0.723, 0.1968, 0.6574], ["O", 0.3528, 0.8586, 0.9917], ["Hf", 0.0022, 0.9491, 0.766], ["O", 0.223, 0.3221, 0.8175], ["O", 0.5773, 0.7698, 0.5483], ["O", 0.1128, 0.873, 0.7198], ["Mg", 0.8629, 0.6098, 0.5775], ["Hf", 0.2277, 0.4138, 0.8752], ["O", 0.7259, 0.7683, 0.9025], ["Hf", 0.9976, 0.8033, 0.6238], ["O", 0.8671, 0.8277, 0.7477], ["Mg", 0.2633, 0.3614, 0.5536], ["O", 0.5161, 0.1774, 0.9526], ["Mg", 0.4708, 0.5623, 0.9108], ["Mg", 0.2488, 0.0874, 0.6666], ["O", 0.5929, 0.4035, 0.7973], ["Hf", 0.3932, 0.1367, 0.8944], ["O", 0.6037, 0.9919, 0.8632], ["Hf", 0.7107, 0.1338, 0.758], ["Mg", 0.6555, 0.0957, 0.5229], ["O", 0.6281, 0.5021, 0.8829], ["O", 0.7404, 0.2332, 0.4949], ["O", 0.3267, 0.7784, 0.554], ["Mg", 0.6845, 0.456, 0.5964], ["Mg", 0.5038, 0.0271, 0.8086], ["Hf", 0.5615, 0.8483, 0.8982], ["Mg", 0.0455, 0.6588, 0.8207], ["Mg", 0.1597, 0.6827, 0.5401], ["O", 0.1904, 0.6966, 0.4794], ["O", 0.8534, 0.4347, 0.8613], ["O", 0.7708, 0.4904, 0.544], ["O", 0.5441, 0.2372, 0.8716], ["Hf", 0.4186, 0.3167, 0.8016], ["O", 0.5236, 0.5403, 0.5988], ["Mg", 0.4171, 0.6242, 0.5569], ["Hf", 0.0439, 0.2649, 0.6204], ["O", 0.96, 0.9956, 0.895], ["O", 0.5213, 0.1758, 0.7697], ["O", 0.6375, 0.9577, 0.7646], ["Mg", 0.0946, 0.1074, 0.9202], ["Mg", 0.5602, 0.5643, 0.8273], ["O", 0.3659, 0.1446, 0.8291], ["O", 0.7753, 0.9902, 0.546], ["Hf", 0.2816, 0.8951, 0.7462], ["O", 0.499, 0.5602, 0.4971], ["O", 0.7865, 0.2334, 0.9], ["Mg", 0.2229, 0.3639, 0.6979], ["O", 0.5116, 0.5179, 0.6905], ["Hf", 0.2321, 0.8975, 0.5899], ["O", 0.4773, 0.7079, 0.8666], ["Hf", 0.8114, 0.6537, 0.76], ["Mg", 0.8917, 0.5247, 0.6713], ["Mg", 0.4395, 0.8994, 0.527], ["O", 0.1883, 0.0356, 0.7737], ["O", 0.7661, 0.7034, 0.4874], ["O", 0.9998, 0.6687, 0.6689], ["O", 0.8889, 0.8617, 0.9832], ["O", 0.2774, 0.2634, 0.9093], ["Mg", 0.9693, 0.0522, 0.6714], ["O", 0.3732, 0.8685, 0.4611], ["Mg", 0.6298, 0.6443, 0.6632], ["Hf", 0.3996, 0.1319, 0.5889], ["O", 0.073, 0.855, 0.5594], ["Hf", 0.6804, 0.8755, 0.5837], ["O", 0.0276, 0.0402, 0.4935], ["O", 0.6305, 0.0458, 0.6842], ["O", 0.7132, 0.9856, 0.9474], ["O", 0.962, 0.6894, 0.8774], ["Hf", 0.689, 0.338, 0.8529], ["O", 0.5116, 0.7164, 0.9528], ["O", 0.3746, 0.3891, 0.4571], ["O", 0.8826, 0.3821, 0.4591], ["O", 0.9834, 0.609, 0.7664], ["O", 0.3014, 0.0262, 0.5462], ["O", 0.1914, 0.5832, 0.8457], ["O", 0.3974, 0.8763, 0.7995], ["O", 0.8618, 0.0532, 0.7278], ["Hf", 0.7397, 0.8994, 0.7021], ["O", 0.6236, 0.8275, 0.6459], ["O", 0.5319, 0.0187, 0.4872], ["O", 0.2233, 0.7877, 0.8819], ["O", 0.4003, 0.4544, 0.8519], ["O", 0.2087, 0.559, 0.6995], ["O", 0.4129, 0.7758, 0.7111], ["Hf", 0.4599, 0.3906, 0.6303], ["O", 0.7802, 0.515, 0.7209], ["O", 0.8168, 0.5299, 0.9413], ["Hf", 0.3191, 0.7136, 0.8293], ["Mg", 0.0837, 0.8971, 0.866], ["O", 0.3584, 0.395, 0.7459], ["Mg", 0.0937, 0.6855, 0.7239], ["O", 0.8697, 0.9043, 0.657], ["O", 0.8451, 0.7868, 0.5808], ["Mg", 0.8906, 0.1315, 0.8569], ["Mg", 0.4917, 0.1512, 0.7061], ["O", 0.7303, 0.6398, 0.8174], ["O", 0.7692, 0.5738, 0.6307], ["Mg", 0.1271, 0.1453, 0.5323], ["Hf", 0.1624, 0.148, 0.825], ["O", 0.2037, 0.0408, 0.875], ["Mg", 0.6525, 0.1225, 0.9129], ["O", 0.1965, 0.0189, 0.9618]]}, "structure_after_r2scan": {"lattice_angstrom": [[10.99, 0.0, 0.0], [0.0, 10.99, 0.0], [0.0, 0.0, 30.952]], "sites_fractional": [["Si", 0.9772, 0.9907, 0.4458], ["Si", 0.2709, 0.2774, 0.4506], ["Si", 0.9652, 0.4747, 0.4288], ["Si", 0.2599, 0.7647, 0.4434], ["Si", 0.4696, 0.9711, 0.443], ["Si", 0.7669, 0.2729, 0.4456], ["Si", 0.4645, 0.4991, 0.4494], ["Si", 0.7801, 0.7726, 0.443], ["Ge", 0.1292, 0.368, 0.4001], ["Si", 0.3719, 0.1294, 0.4044], ["Ge", 0.1223, 0.8832, 0.4021], ["Si", 0.3733, 0.6325, 0.3996], ["Ge", 0.6157, 0.3843, 0.4069], ["Si", 0.8722, 0.1305, 0.4014], ["Ge", 0.6215, 0.8699, 0.4015], ["Si", 0.8782, 0.6404, 0.3954], ["Si", 0.997, 0.2461, 0.3548], ["Ge", 0.2508, 0.0064, 0.3558], ["Si", 0.009, 0.7563, 0.3535], ["Ge", 0.2513, 0.5038, 0.3548], ["Si", 0.5001, 0.2506, 0.358], ["Ge", 0.748, 0.0014, 0.3558], ["Si", 0.5011, 0.7472, 0.3545], ["Ge", 0.7471, 0.4988, 0.3562], ["Si", 0.1236, 0.1264, 0.3107], ["Si", 0.3764, 0.3736, 0.3107], ["Si", 0.1236, 0.6264, 0.3107], ["Si", 0.3764, 0.8736, 0.3107], ["Si", 0.6236, 0.1264, 0.3107], ["Si", 0.8764, 0.3736, 0.3107], ["Si", 0.6236, 0.6264, 0.3107], ["Si", 0.8764, 0.8736, 0.3107], ["Si", 0.9986, 0.0014, 0.2673], ["Si", 0.2514, 0.2486, 0.2673], ["Si", 0.9986, 0.5014, 0.2673], ["Si", 0.2514, 0.7486, 0.2673], ["Si", 0.4986, 0.0014, 0.2673], ["Si", 0.7514, 0.2486, 0.2673], ["Si", 0.4986, 0.5014, 0.2673], ["Si", 0.7514, 0.7486, 0.2673], ["Ge", 0.1236, 0.3736, 0.2229], ["Si", 0.3764, 0.1264, 0.2229], ["Ge", 0.1236, 0.8736, 0.2229], ["Si", 0.3764, 0.6264, 0.2229], ["Ge", 0.6236, 0.3736, 0.2229], ["Si", 0.8764, 0.1264, 0.2229], ["Ge", 0.6236, 0.8736, 0.2229], ["Si", 0.8764, 0.6264, 0.2229], ["Si", 0.9986, 0.2486, 0.1775], ["Ge", 0.2514, 0.0014, 0.1775], ["Si", 0.9986, 0.7486, 0.1775], ["Ge", 0.2514, 0.5014, 0.1775], ["Si", 0.4986, 0.2486, 0.1775], ["Ge", 0.7514, 0.0014, 0.1775], ["Si", 0.4986, 0.7486, 0.1775], ["Ge", 0.7514, 0.5014, 0.1775], ["Si", 0.1236, 0.1264, 0.1332], ["Si", 0.3764, 0.3736, 0.1332], ["Si", 0.1236, 0.6264, 0.1332], ["Si", 0.3764, 0.8736, 0.1332], ["Si", 0.6236, 0.1264, 0.1332], ["Si", 0.8764, 0.3736, 0.1332], ["Si", 0.6236, 0.6264, 0.1332], ["Si", 0.8764, 0.8736, 0.1332], ["Si", 0.9945, 0.0044, 0.0924], ["Si", 0.2502, 0.2513, 0.0888], ["Si", 0.0057, 0.4995, 0.0883], ["Si", 0.2519, 0.7429, 0.0907], ["Si", 0.5023, 0.0005, 0.0892], ["Si", 0.7473, 0.2501, 0.0884], ["Si", 0.5036, 0.4939, 0.0873], ["Si", 0.7521, 0.7455, 0.0888], ["Ge", 0.1279, 0.3729, 0.0397], ["Si", 0.3814, 0.1323, 0.0462], ["Ge", 0.1157, 0.8709, 0.0531], ["Si", 0.374, 0.617, 0.0451], ["Ge", 0.6242, 0.3661, 0.0377], ["Si", 0.8715, 0.1218, 0.0463], ["Ge", 0.616, 0.8623, 0.0439], ["Si", 0.8892, 0.6307, 0.0447], ["Si", 0.9736, 0.2622, 0.0034], ["Ge", 0.2531, 0.989, 0.0118], ["Si", 0.9987, 0.7715, 0.0005], ["Ge", 0.2812, 0.4828, 0.9903], ["Si", 0.4772, 0.2527, 0.9931], ["Ge", 0.765, 0.9715, 0.0017], ["Si", 0.4624, 0.7616, 0.0009], ["Ge", 0.7789, 0.4948, 0.9988], ["O", 0.5442, 0.0284, 0.5749], ["O", 0.0681, 0.4536, 0.9129], ["O", 0.981, 0.0755, 0.8078], ["Hf", 0.1424, 0.5561, 0.628], ["Mg", 0.5193, 0.7857, 0.7624], ["O", 0.8795, 0.367, 0.9832], ["Mg", 0.1044, 0.6326, 0.9088], ["Mg", 0.8545, 0.3449, 0.5265], ["O", 0.0181, 0.6209, 0.5829], ["O", 0.2591, 0.4064, 0.6369], ["Hf", 0.7771, 0.6067, 0.8833], ["O", 0.0394, 0.8215, 0.8092], ["Mg", 0.4379, 0.8742, 0.6662], ["O", 0.3933, 0.1991, 0.6535], ["Mg", 0.6419, 0.6218, 0.5206], ["O", 0.403, 0.3756, 0.9801], ["Hf", 0.9308, 0.3388, 0.9109], ["O", 0.6158, 0.3148, 0.6283], ["Mg", 0.2509, 0.8539, 0.9359], ["O", 0.0892, 0.7351, 0.9618], ["O", 0.4437, 0.624, 0.7836], ["O", 0.751, 0.1937, 0.8133], ["O", 0.0832, 0.9621, 0.6329], ["O", 0.0062, 0.424, 0.6415], ["O", 0.3975, 0.9432, 0.9178], ["Mg", 0.9109, 0.9021, 0.5298], ["O", 0.2314, 0.5268, 0.5644], ["O", 0.2238, 0.6908, 0.768], ["Mg", 0.6201, 0.4137, 0.7312], ["O", 0.9966, 0.2793, 0.5547], ["O", 0.1145, 0.1995, 0.6785], ["O", 0.2843, 0.5354, 0.9351], ["O", 0.1852, 0.7377, 0.6261], ["O", 0.3525, 0.9935, 0.7083], ["O", 0.6476, 0.7311, 0.7235], ["Mg", 0.8381, 0.8777, 0.9195], ["O", 0.192, 0.186, 0.5895], ["Hf", 0.3535, 0.5748, 0.7284], ["O", 0.4118, 0.296, 0.5715], ["O", 0.2158, 0.2543, 0.4977], ["O", 0.8757, 0.8821, 0.4595], ["O", 0.8811, 0.1747, 0.6363], ["O", 0.028, 0.2313, 0.8719], ["O", 0.7082, 0.27, 0.7168], ["O", 0.011, 0.209, 0.9572], ["O", 0.3398, 0.9697, 0.6267], ["Mg", 0.7164, 0.2005, 0.6583], ["O", 0.3453, 0.8532, 0.995], ["Hf", 0.9885, 0.9377, 0.7648], ["O", 0.2131, 0.3115, 0.8171], ["O", 0.579, 0.7753, 0.5495], ["O", 0.0965, 0.8565, 0.7189], ["Mg", 0.8486, 0.6032, 0.5777], ["Hf", 0.2157, 0.4007, 0.8748], ["O", 0.7079, 0.7742, 0.8986], ["Hf", 0.9855, 0.7957, 0.623], ["O", 0.8508, 0.8191, 0.7467], ["Mg", 0.2451, 0.349, 0.5561], ["O", 0.5046, 0.1693, 0.9514], ["Mg", 0.4569, 0.5473, 0.9104], ["Mg", 0.2279, 0.0689, 0.6647], ["O", 0.5804, 0.3969, 0.7969], ["Hf", 0.3828, 0.1151, 0.8915], ["O", 0.5662, 0.9949, 0.8659], ["Hf", 0.7036, 0.1319, 0.7554], ["Mg", 0.6504, 0.0926, 0.5246], ["O", 0.6134, 0.4929, 0.883], ["O", 0.7374, 0.2303, 0.4946], ["O", 0.32, 0.7674, 0.5522], ["Mg", 0.6643, 0.4532, 0.5954], ["Mg", 0.4912, 0.0192, 0.805], ["Hf", 0.5366, 0.8373, 0.8978], ["Mg", 0.0243, 0.646, 0.821], ["Mg", 0.1449, 0.6729, 0.5386], ["O", 0.1846, 0.6889, 0.4779], ["O", 0.8395, 0.4324, 0.8639], ["O", 0.7561, 0.4863, 0.5434], ["O", 0.5286, 0.2349, 0.8687], ["Hf", 0.4081, 0.3066, 0.8015], ["O", 0.5015, 0.5279, 0.5967], ["Mg", 0.395, 0.605, 0.5545], ["Hf", 0.0322, 0.2565, 0.6198], ["O", 0.9498, 0.9866, 0.8937], ["O", 0.5115, 0.1747, 0.7647], ["O", 0.62, 0.9511, 0.7635], ["Mg", 0.0864, 0.0963, 0.9191], ["Mg", 0.5459, 0.5559, 0.8275], ["O", 0.3556, 0.1322, 0.8256], ["O", 0.7723, 0.9929, 0.5495], ["Hf", 0.2636, 0.8773, 0.7463], ["O", 0.4908, 0.5597, 0.4961], ["O", 0.7755, 0.2242, 0.8985], ["Mg", 0.2087, 0.3494, 0.6965], ["O", 0.4932, 0.5036, 0.6898], ["Hf", 0.2209, 0.8862, 0.5861], ["O", 0.4604, 0.696, 0.8665], ["Hf", 0.7923, 0.6496, 0.7607], ["Mg", 0.8742, 0.5176, 0.6707], ["Mg", 0.4398, 0.8916, 0.5287], ["O", 0.1747, 0.0243, 0.771], ["O", 0.7561, 0.6931, 0.4841], ["O", 0.9869, 0.6591, 0.6673], ["O", 0.8863, 0.8608, 0.983], ["O", 0.2704, 0.2479, 0.9064], ["Mg", 0.9511, 0.0418, 0.6693], ["O", 0.369, 0.8648, 0.4606], ["Mg", 0.6232, 0.6314, 0.6687], ["Hf", 0.3884, 0.1215, 0.589], ["O", 0.0621, 0.8443, 0.5568], ["Hf", 0.6776, 0.8772, 0.5877], ["O", 0.0176, 0.0348, 0.4931], ["O", 0.6318, 0.0561, 0.6868], ["O", 0.7118, 0.9888, 0.9483], ["O", 0.9448, 0.6797, 0.8788], ["Hf", 0.6768, 0.3299, 0.8522], ["O", 0.5016, 0.7161, 0.953], ["O", 0.3688, 0.3871, 0.4564], ["O", 0.8762, 0.3844, 0.4575], ["O", 0.9621, 0.5967, 0.766], ["O", 0.2973, 0.0152, 0.5442], ["O", 0.1709, 0.5695, 0.8456], ["O", 0.3806, 0.8629, 0.799], ["O", 0.854, 0.0423, 0.7271], ["Hf", 0.7211, 0.8951, 0.7025], ["O", 0.6047, 0.8254, 0.6481], ["O", 0.5312, 0.0123, 0.4876], ["O", 0.2092, 0.7753, 0.8812], ["O", 0.3846, 0.4515, 0.8522], ["O", 0.1923, 0.5445, 0.698], ["O", 0.3914, 0.7554, 0.7107], ["Hf", 0.4436, 0.3814, 0.6309], ["O", 0.7536, 0.5227, 0.7176], ["O", 0.7819, 0.5529, 0.9463], ["Hf", 0.3015, 0.6961, 0.8293], ["Mg", 0.0732, 0.8876, 0.8646], ["O", 0.342, 0.3832, 0.746], ["Mg", 0.0764, 0.6697, 0.7239], ["O", 0.848, 0.8948, 0.6542], ["O", 0.8351, 0.7802, 0.5788], ["Mg", 0.8786, 0.1199, 0.8553], ["Mg", 0.4711, 0.1246, 0.7042], ["O", 0.7137, 0.6332, 0.8184], ["O", 0.7521, 0.5691, 0.6296], ["Mg", 0.1177, 0.1387, 0.5311], ["Hf", 0.1523, 0.1365, 0.8224], ["O", 0.1925, 0.0311, 0.8723], ["Mg", 0.6404, 0.1168, 0.9125], ["O", 0.1847, 0.0069, 0.9614]]}, "definitions": "The barrier for holes is the channel's valence edge less the insulator's, and that for electrons is the insulator's conduction edge less the channel's. By our own rule, the glass's valence edge passes over one filled level for every 20 anions, which in oxides usually puts it 0.2 to 0.7 eV under the highest, and with nitrogen can put it further. Its conduction edge passes over up to as many empty levels that are spread over fewer than ten atoms.", "run_times": ["r²SCAN and HSE06 on the channel's crystal in our DFT code (8 atoms): 120 s on 16 vCPUs (Intel Xeon).", "melt, quench and vibrations of the glass with PET-MAD, 6 runs (113 atoms): 3,678 to 3,972 s each on 4 vCPUs (AMD EPYC).", "r²SCAN relaxation of the glass in our DFT code, 6 runs (113 atoms): 161 to 482 s each on 16 vCPUs (AMD EPYC, Intel Xeon).", "levels of the glass in our DFT code, once with HSE06 and twice with dielectric-dependent PBE0, 6 runs (113 atoms): 420 to 601 s each on 16 vCPUs (AMD EPYC).", "melt and quench of the insulator on the channel with PET-MAD, 10 runs (236 atoms): 1,107 to 2,541 s each on 16 vCPUs (AMD EPYC).", "r²SCAN relaxation of the stack in our DFT code, 10 runs (236 atoms): 178 to 485 s each on 16 vCPUs (AMD EPYC, Intel Xeon)."]}